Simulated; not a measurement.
{"formula": "Sr5Ga6O14", "space_group": "P2_1/c", "property": "surface energy and band edges", "of": {"face": "(0 1 0)", "termination": "half a plane of Sr2Ga2O4, with O at 0.43 Å beneath it as cut"}, "method": {"name": "r²SCAN on a slab, with HSE06 for the band edges that are marked so", "program": "dft", "known_error": "In our tests on ten faces, ionisation energies were on average 0.4 eV off in HSE06 and 0.8 in r²SCAN, and up to 1.1 and 1.7 too low (MgO), and seven faces' affinities 0.3 and 0.4 eV off on average, and up to 0.9 and 1.2; the surface energy is untested."}, "notes": ["The band edges are the crystal's own, and leave out the face's states in the gap.", "The cut leaves half of one plane on each side, and a face that ends in a whole plane can have very different values.", "The cut breaks 11.3 Sr–O (2.39 to 2.77 Å) and 4.5 Ga–O (1.87 to 1.88 Å) bonds per nm², for the two new faces together.", "The slab is bare and stoichiometric. A learned potential (PET-OMat) chose its cut and starting positions, from which r²SCAN relaxed it, with its middle held. A reconstruction may have been missed.", "The remaining notes are on the crystal's structure and ground state.", "The measured crystal that matches it was made under high pressure, and may be only metastable at normal pressure.", "The gap in r²SCAN is typically 20 to 30% too narrow, by our tests."], "values": {"surface_energy_J_per_m2": 0.99, "ionisation_energy_eV": 5.86, "electron_affinity_eV": 2.17, "ionisation_energy_hse06_eV": 6.61, "electron_affinity_hse06_eV": 1.85, "gap_at_face_eV": 3.23, "filled_surface_states_above_valence_top_eV": 0.46, "tensile_surface_stress_averaged_over_directions_N_per_m": 0.0, "outer_atoms_move_out_from_slab_middle_A": {"O": {"least": -0.29, "greatest": -0.12}, "Ga": -0.67, "Sr": -0.41}}, "structure": {"cell": {"a": 8.156, "b": 8.191, "c": 10.894, "beta": 92.33}, "sites": [["Sr", "2a", 0, 0, 0], ["Sr", "4e", 0.1593, 0.09, 0.469], ["Sr", "4e", 0.4083, 0.7477, 0.0026], ["Ga", "4e", 0.1043, 0.7287, 0.7394], ["Ga", "4e", 0.2688, 0.0862, 0.753], ["Ga", "4e", 0.3867, 0.0598, 0.2122], ["O", "4e", 0.1015, 0.1816, 0.8377], ["O", "4e", 0.1058, 0.7208, 0.9056], ["O", "4e", 0.1633, 0.5774, 0.1618], ["O", "4e", 0.228, 0.5819, 0.6515], ["O", "4e", 0.3369, 0.2381, 0.6387], ["O", "4e", 0.4133, 0.0586, 0.3771], ["O", "4e", 0.4243, 0.0104, 0.8654]], "relaxed_in": "r²SCAN", "starting_structure": "a measured one from the Crystallography Open Database", "slab": {"atoms": 150, "thickness_A": 24.6, "surface_cell": {"a": 8.16, "b": 10.89, "gamma": 87.7}}}, "ground_state": {"method": "r²SCAN", "program": "dft", "energy_above_hull_meV_per_atom": 4, "magnetic_order": "none"}, "run_times": {"this_property": ["The learned potential PET-OMat, first guess at the structure, which DFT may not use (50 atoms): 13 s on 4 vCPUs (AMD EPYC).", "The learned potential PET-OMat, screening and relaxations of candidate slabs, 4 runs: from 2.7 min (at most 128 atoms, 1 face) to 11 min (at most 128 atoms, 8 faces) on 16 vCPUs (AMD EPYC), summing to 29 min.", "r²SCAN relaxation in a fixed cell, 6 runs (cell with vacuum): from 43 s (100 atoms, 2 k-points, 6 steps) to 2.7 min (150 atoms, 4 k-points, 6 steps) on 16 vCPUs (AMD EPYC), summing to 9.8 min.", "r²SCAN single point, 12 runs: from 11 s (50 atoms, 24 k-points) to 2.5 min (150 atoms, 6 k-points, cell with vacuum) on 16 vCPUs (AMD EPYC), summing to 12 min.", "r²SCAN single point with band energies, 4 runs: from 10 s (50 atoms, 12 k-points, bands at 1 k-point) to 5.9 min (150 atoms, 6 k-points, bands at 17 k-points, cell with vacuum) on 16 vCPUs (AMD EPYC), summing to 17 min.", "r²SCAN single point with band energies (50 atoms, 8 k-points, bands at 1 k-point): 22 s on 4 vCPUs (AMD EPYC).", "HSE06 single point with band energies (50 atoms, 8 k-points, bands at 1 k-point): 28 s on 32 vCPUs (AMD EPYC).", "HSE06 single point, 3 runs (100 atoms, cell with vacuum): from 43 min to 85 min (both of those: 2 k-points) on 32 vCPUs, summing to 2.9 h.", "Together these used 110 vCPU-hours.", "These runs were for 3 cuts of its faces together."]}}